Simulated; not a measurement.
{"formula": "TaVO4", "space_group": "C2/m", "property": "Bader charges", "method": {"name": "r²SCAN+U (U = 1 eV on V), with Bader's analysis of the density", "program": "our DFT code", "known_error": "In our tests on over 100 crystals, our DFT code's and VASP's mean charges of an element differed by 0.01 e in the median, and by about 0.3 e at most, in perchlorates, where our DFT code's match a calculation with all the electrons."}, "notes": ["Sites are numbered by element in the order of the structure's list, and are given only where an element's atoms differ by 0.05 e or more.", "A Bader charge is not an oxidation state: in a salt it's usually smaller, and in an alloy it also counts how the atoms share the space.", "Our own script averages the atoms' charges, and gives any maximum of the density on a bond between two like atoms of a non-metal or metalloid to those atoms.", "The values leave out spin–orbit coupling.", "The remaining notes are on the crystal's structure and ground state.", "In our tests on oxides, the gap in r²SCAN with a U missed measured ones by 0.5 eV on average, and was about as often too wide as too narrow.", "r²SCAN+U can choose the wrong magnetic order, or give one to a crystal that really has none."], "caution": "The crystal's structure or ground state is in some doubt; see the notes after the results.", "structure": {"cell": {"a": 12.602, "b": 3.835, "c": 6.67, "beta": 107.69}, "sites": [["Ta", "4i", 0.1034, 0, 0.224], ["V", "4i", 0.1994, 0, 0.8089], ["O", "4i", 0.0541, 0, 0.8663], ["O", "4i", 0.1397, 0, 0.5094], ["O", "4i", 0.255, 0, 0.1427], ["O", "4i", 0.3657, 0, 0.7973]], "relaxed_in": "r²SCAN+U (U = 1 eV on V)", "starting_structure": "a calculated one from the Alexandria database"}, "values": {"mean_charges_e": {"Ta": 2.99, "V": 2.01, "O": -1.25}, "charges_of_unlike_sites_e": {"O1": -1.26, "O2": -1.16, "O3": -1.3, "O4": -1.27}, "mean_basin_volumes_Å3": {"Ta": 9.6, "V": 8.1, "O": 14.5}}, "ground_state": {"method": "r²SCAN+U", "program": "our DFT code", "energy_above_hull_meV_per_atom": 19, "magnetic_order": "antiferromagnetic", "kind_of_order_is_decided_in_this_method": false}, "notes_on_the_results": {"notes": ["The remaining notes are on the crystal's structure and ground state.", "The crystal lies 19 meV per atom above another structure of this formula, one from the Materials Project in space group I4_1md."]}, "run_times": {"this_property": ["Our DFT code, r²SCAN+U single point with Bader charges (24 atoms, 144 k-points, spin-polarised): 38 s on 16 vCPUs (AMD EPYC)."]}}